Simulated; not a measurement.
{"material": "amorphous Y₂O₃", "defect": "S in place of O", "method": "These results are calculated by density functional theory, in the hybrid HSE06 unless a key names another functional. The film is modelled by 6 periodic cells, with no surface, which were chosen from 12 for a low energy and a wide gap. First the learned potential PET-MAD-S 1.6 quenched them from the melt at about 600 K/ps, with springs to keep hot anions from pairing. r²SCAN then aged each by keeping whichever of over 100 local disturbances lowered it, and r²SCAN+rVV10 relaxed it to zero stress. Plain r²SCAN then relaxed its atoms once more. Each site is a random O atom of a cell. The film only relaxes about the defect, and isn't melted or annealed with it, so an impurity that was there during growth may be bonded otherwise. Our plane-wave PAW DFT code relaxed each charge at fixed volume and spin, first in r²SCAN (500 eV) from distorted starts and from the neighbouring charges' structures, and then in HSE06 (450 eV) from the best of those, at the k-point (¼, ¼, ¼), with Γ too for the band edges. Spin–orbit coupling and zero-point motion are left out. Charged cells have Kumagai and Oba's correction, and vertical levels that of Gake et al., both in our own code, with the film's dielectric constants from perturbation theory in r²SCAN, at Γ in one to three of its cells.", "known_error": "In our tests, mostly on vacancies, H and main-group guests in oxides and nitrides, a site's thermodynamic level in HSE06 moved by 0.05 eV in VASP at the same structures (root mean square), by 0.2 in a cell four times as large, and by 0.2 with 60% more starts, which moved a mean of six sites by 0.1. Most hardly moved, and a few by 1 eV or more. Those starts moved HSE06's vertical levels by 0.4 eV, and formation energies in both HSE06 and r²SCAN by 0.2, apart from two sites in Si₃N₄. Where we compared them, HSE06's gaps of such cells lay from about 1.5 eV under measured ones (SiO₂ and AlN) to about 1 over (Nb₂O₅), so whether a level near an edge is in a real film's gap isn't settled.", "check_against_measurements": "In HSE06, eleven vertical levels in amorphous oxides were 0.9 eV from measured absorption, photoemission and detrapping energies (root mean square), which misses our bar of 0.6, though an absorption also has the attraction that these leave out. The error in a change was 1.2 eV, against 2.1 for predicting none. HSE06's thermodynamic levels in two silicate glasses failed against redox potentials in melts: under 80% of pairs were in order, and changes were worse than predicting none. A melt compensates each charge and these cells don't, and the errors follow the defect's charge, by about 1 eV for each unit.", "definitions": "A level is the Fermi level at which two relaxed charges are equal in energy, whatever barrier lies between them. A vertical level keeps the atoms of its first charge, and has no attraction between electron and hole. Each method's edges are its own highest filled and lowest empty levels of the same cell with nothing added. They can be tail states, and they and the film's own traps can lie on the miscoordinated atoms that a fast quench leaves. U is the level at which a charge gains an electron less that at which it loses one. It is given only at sites where every carrier is on or beside the defect, so its mean needn't be the difference of the mean levels. A carrier counts as spread if under about half of it lies in a sphere of 15 atoms' volume. So small a cell can't hold a shallow, hydrogen-like state. A state with no unpaired electron is spin-restricted. Each method has its own state of each charge, which is the lowest that it found, except that one with a spread carrier has to be 0.7 eV lower to count, and one with a carrier trapped elsewhere 0.5 eV. Charges that weren't tried can be lower, as the film itself can trap further carriers. A bond is any contact within 0.45 Å of the covalent radii's sum that no third atom bridges at over 80°. Formation energies have the Fermi level at the method's own valence edge, and exchange atoms with orthorhombic S₈ and O₂ molecules. They leave out what the glass itself gained, where undoing the defect shows a gain. An atom's spin or share is that in its Voronoi cell.", "charges_tried": ["+2", "+1", "0", "−1"], "site": "5 of 6", "place_angstrom": [2.93, 2.12, 5.91], "bonds_of_the_O_that_was_there_in_r2scan": "Y at 2.15, Y at 2.24, Y at 2.26, Y at 2.58 Å", "the_host_cells_atoms_by_number_of_bonds_in_r2scan": {"O": {"3": 5, "4": 52, "5": 5, "6": 1}, "Y": {"5": 7, "6": 26, "7": 9}}, "structure_before_relaxing_made_from_the_r2scan_host": {"lattice_angstrom": [[11.606, -0.071, -0.115], [-0.07, 11.748, 0.019], [-0.113, 0.019, 11.492]], "positions_angstrom": {"O1": [10.02, 11.46, 0.29], "O2": [5.83, 6.68, 4.53], "O3": [5.12, 6.99, 0.14], "O4": [5.86, 2.16, 5.34], "O5": [7.75, 8.79, 0.05], "O6": [5.95, 8.96, 6.65], "O7": [10.16, 11.5, 8.87], "O8": [7.33, 9.49, 8.81], "O9": [3.07, 3.75, 8.38], "O10": [5.1, 6.6, 9.06], "O11": [9.35, 2.87, 2.49], "O12": [8.07, 8.99, 4.51], "O13": [7.64, 5.45, 11.16], "O14": [9.3, 3.18, 8.11], "O15": [1.24, 4.76, 2.59], "O16": [7.51, 0.63, 9.1], "O17": [7.93, 6.79, 2.24], "O18": [1.16, 11.25, 11.47], "O19": [6.03, 9.17, 2.44], "O20": [0.23, 3.73, 6.17], "O21": [3.71, 4.1, 11.32], "O22": [0.75, 6.33, 7.71], "O23": [4.55, 1.02, 8.85], "O24": [3.56, 6.6, 2.32], "O25": [1.36, 7.39, 4.32], "O26": [1.28, 2.33, 0.4], "O27": [5.48, 4.69, 6.63], "O28": [10.47, 6.17, 4.54], "O29": [8.05, 6.95, 6.63], "O30": [3.5, 7.1, 6.79], "O31": [1.9, 6.81, 10.3], "O32": [4.46, 9.83, 8.83], "O33": [0.55, 2.98, 9.22], "O34": [1.55, 0.53, 8.9], "O35": [5.76, 4.65, 2.21], "O36": [11.71, 2.28, 3.41], "O37": [7.71, 11.38, 6.36], "O38": [3.32, 11.13, 2.91], "O39": [9.93, 2.49, 11.21], "O40": [8.01, 4.54, 4.17], "O41": [1.34, 8.44, 1.75], "O42": [7.36, 2.76, 0.34], "O43": [10.38, 8.77, 10.64], "O44": [3.64, 4.59, 4.29], "O45": [10.52, 8.72, 7.36], "O46": [6.99, 11.58, 0.38], "O47": [9.33, 1.84, 5.33], "O48": [1.23, 9.65, 5.9], "O49": [4.47, 11.13, 6.07], "O50": [4.02, 9.57, 11.51], "O51": [10.23, 5.37, 1.35], "O52": [5.89, 11.7, 3.49], "O53": [3.1, 2.28, 2.96], "O54": [11.45, 0.51, 6.31], "O55": [3.75, 8.88, 4.64], "O56": [10.14, 8.36, 1.98], "O57": [1.7, 9.36, 8.74], "O58": [6.21, 3.4, 9.33], "O59": [-1.37, 5.92, 9.82], "O60": [0.49, 11.15, 2.89], "O61": [3.98, 0.79, 0.1], "O62": [8.89, 11.62, 3.09], "Y63": [11.05, 4.48, 8.16], "Y64": [1.29, 2.04, 7.31], "Y65": [5.9, 6.76, 6.98], "Y66": [10.87, 0.44, 4.15], "Y67": [3.0, 7.7, 0.5], "Y68": [3.5, 4.34, 1.99], "Y69": [5.75, 9.66, 4.62], "Y70": [9.14, 1.1, 7.5], "Y71": [5.92, 11.11, 7.82], "Y72": [2.93, 10.94, 10.0], "Y73": [8.73, 1.19, 1.16], "Y74": [2.66, 2.59, 10.25], "Y75": [5.09, 10.95, 1.5], "Y76": [8.31, 9.07, 6.86], "Y77": [11.31, 3.44, 1.38], "Y78": [1.81, 3.44, 4.46], "Y79": [5.71, 8.55, 10.22], "Y80": [5.97, 1.46, 10.52], "Y81": [1.9, 9.57, 3.72], "Y82": [8.55, 10.51, 10.28], "Y83": [10.03, 3.69, 4.56], "Y84": [9.22, 7.06, 0.11], "Y85": [4.16, 0.9, 4.5], "Y86": [3.44, 6.72, 4.57], "Y87": [11.41, 0.99, 10.36], "Y88": [11.44, 9.84, 0.88], "Y89": [5.53, 5.09, 10.64], "Y90": [0.03, 6.72, 2.7], "Y91": [8.31, 6.74, 4.47], "Y92": [8.25, 9.46, 2.32], "Y93": [2.88, 5.96, 8.52], "Y94": [5.84, 4.29, 4.56], "Y95": [0.21, 10.6, 7.73], "Y96": [4.86, 2.85, 7.46], "Y97": [8.44, 3.7, 10.05], "Y98": [0.1, 7.53, 6.05], "Y99": [5.78, 7.0, 2.2], "Y100": [7.98, 4.49, 1.81], "Y101": [2.11, 0.73, 1.7], "Y102": [7.55, 0.89, 4.58], "Y103": [3.33, 9.3, 6.91], "Y104": [0.04, 7.68, 9.42], "S105": [2.93, 2.12, 5.91]}}, "gap_in_hse06_ev": 5.01, "gap_in_r2scan_ev": 3.98, "levels": [{"charges": "+2/+1", "above_valence_edge_in_hse06_ev": 2.03, "below_conduction_edge_in_hse06_ev": 2.98, "above_valence_edge_in_r2scan_ev": 1.04}, {"charges": "+1/0", "above_valence_edge_in_hse06_ev": 1.0, "below_conduction_edge_in_hse06_ev": 4.01, "above_valence_edge_in_r2scan_ev": 0.38}, {"charges": "0/−1", "above_valence_edge_in_hse06_ev": 4.65, "below_conduction_edge_in_hse06_ev": 0.36, "above_valence_edge_in_r2scan_ev": 3.82, "notes_on_hse06": ["Here a carrier lies mainly on the film's atoms beyond the defect's first neighbours at charge −1, in a trap that the film has anyway or that the defect made."]}, {"charges": "+2/0", "above_valence_edge_in_hse06_ev": 1.52, "below_conduction_edge_in_hse06_ev": 3.49, "above_valence_edge_in_r2scan_ev": 0.71}], "vertical_levels": [{"from_charge": "+2", "to_charge": "+1", "above_valence_edge_in_hse06_ev": 4.85, "below_conduction_edge_in_hse06_ev": 0.16}, {"from_charge": "+1", "to_charge": "0", "above_valence_edge_in_hse06_ev": 1.96, "below_conduction_edge_in_hse06_ev": 3.05}, {"from_charge": "0", "to_charge": "+1", "above_valence_edge_in_hse06_ev": 0.17, "below_conduction_edge_in_hse06_ev": 4.84}], "u_by_charge_in_hse06_ev": {"+1": -1.03}, "states_in_hse06": [{"charge": "+2", "unpaired_electrons": 0, "carriers": "on or beside the defect", "lowest_of_the_charges_tried_at_fermi_levels": "below 1.52 eV", "formation_energy_in_r2scan_ev": 1.27, "correction_included_in_hse06_ev": 0.49, "bonds_of_the_added_S": "O at 1.71, Y at 2.62, Y at 2.95 Å", "new_bonds_between_anions": ["O49–S105 at 1.71 Å"], "unpaired_electrons_tried_in_either_method": [0, 2], "starts": {"HSE06": 1, "r²SCAN": 25}, "largest_force_ev_per_angstrom": 0.012, "relaxed_positions_of_atoms_that_moved_over_0.15_angstrom": {"O2": [5.74, 6.87, 4.5], "O3": [4.98, 6.9, 0.03], "O6": [5.81, 9.07, 6.65], "O7": [10.15, 11.67, 8.88], "O9": [3.97, 4.3, 8.75], "O10": [5.79, 6.84, 9.05], "O13": [7.54, 5.43, 11.32], "O14": [9.81, 3.29, 8.19], "O19": [6.01, 9.01, 2.33], "O20": [0.23, 3.92, 5.91], "O21": [4.09, 3.75, 11.47], "O22": [0.22, 6.64, 7.59], "O23": [4.54, 1.26, 8.97], "O27": [6.09, 4.68, 6.61], "O28": [10.38, 6.34, 4.51], "O29": [8.27, 6.92, 6.71], "O30": [3.52, 6.97, 6.88], "O31": [1.85, 7.08, 10.09], "O33": [1.31, 3.98, 8.98], "O34": [1.35, 1.09, 9.04], "O35": [5.77, 4.6, 2.37], "O42": [7.51, 2.74, 0.44], "O44": [3.63, 4.53, 4.52], "O45": [10.42, 9.06, 7.39], "O47": [8.84, 2.13, 5.58], "O48": [0.29, 10.07, 5.28], "O49": [4.0, 11.5, 6.38], "O52": [5.91, 11.41, 3.63], "O54": [11.11, 0.89, 6.31], "O55": [3.58, 8.99, 4.85], "O57": [1.64, 9.63, 8.4], "O58": [6.66, 3.41, 9.34], "O59": [-1.94, 6.0, 9.72], "O60": [0.6, 11.19, 2.65], "O61": [4.06, 0.64, 0.14], "Y63": [9.86, 5.52, 7.63], "Y64": [0.28, 2.7, 7.66], "Y66": [11.06, 0.15, 4.12], "Y69": [5.72, 9.29, 4.49], "Y70": [8.96, 1.22, 7.61], "Y71": [5.91, 11.22, 7.95], "Y72": [2.95, 11.12, 10.0], "Y74": [2.76, 2.75, 10.04], "Y80": [5.99, 1.59, 10.73], "Y83": [9.95, 3.54, 4.51], "Y85": [4.25, 0.81, 4.28], "Y87": [11.42, 0.88, 10.51], "Y89": [5.51, 5.12, 10.36], "Y93": [2.3, 5.78, 8.4], "Y95": [0.14, 10.98, 7.5], "Y96": [5.32, 3.02, 7.69], "Y97": [8.68, 3.84, 10.22], "Y98": [-0.2, 7.92, 5.83], "Y99": [5.77, 6.86, 2.04], "Y101": [2.22, 0.73, 1.57], "Y102": [7.58, 0.71, 4.64], "Y103": [3.47, 9.18, 7.09], "Y104": [0.09, 8.14, 9.23], "S105": [2.56, 0.55, 6.27]}}, {"charge": "+1", "unpaired_electrons": 1, "carriers": "on or beside the defect", "formation_energy_in_r2scan_ev": 2.31, "correction_included_in_hse06_ev": 0.15, "bonds_of_the_added_S": "Y at 2.78, Y at 2.80, Y at 2.83, Y at 2.88 Å", "atoms_with_most_spin": [{"atom": "S105", "spin": 0.72}, {"atom": "O34", "spin": 0.13, "from_the_added_atom_angstrom": 2.9, "bonds": "Y at 2.29, Y at 2.40, Y at 2.47, Y at 2.54, Y at 2.63 Å"}], "other_minima": [{"uncorrected_energy_over_this_in_hse06_ev": 0.14, "unpaired_electrons": 1}], "unpaired_electrons_tried_in_either_method": [1], "starts": {"HSE06": 2, "r²SCAN": 26}, "largest_force_ev_per_angstrom": 0.011, "relaxed_positions_of_atoms_that_moved_over_0.15_angstrom": {"O3": [5.01, 6.88, 0.05], "O9": [3.97, 4.32, 8.79], "O10": [5.83, 6.78, 9.07], "O14": [9.77, 3.29, 8.2], "O20": [0.05, 4.02, 5.89], "O21": [4.03, 3.74, 11.47], "O22": [0.3, 6.63, 7.49], "O23": [4.53, 1.16, 8.98], "O27": [6.11, 4.58, 6.61], "O28": [10.37, 6.45, 4.46], "O29": [8.33, 6.82, 6.69], "O30": [3.54, 6.93, 6.87], "O31": [1.83, 7.06, 10.07], "O33": [1.25, 3.98, 8.99], "O34": [1.37, 1.03, 8.91], "O42": [7.49, 2.72, 0.41], "O44": [3.61, 4.5, 4.47], "O45": [10.46, 9.04, 7.37], "O47": [8.83, 2.12, 5.55], "O48": [0.51, 10.15, 5.34], "O51": [10.32, 5.39, 1.19], "O52": [5.91, 11.53, 3.53], "O54": [11.06, 0.84, 6.33], "O55": [3.61, 8.86, 4.78], "O57": [1.72, 9.68, 8.36], "O58": [6.59, 3.35, 9.36], "O59": [-1.66, 6.31, 9.6], "O60": [0.61, 11.18, 2.66], "O61": [4.08, 0.62, 0.16], "O62": [9.01, 11.6, 3.18], "Y63": [9.95, 5.49, 7.55], "Y64": [0.29, 2.71, 7.58], "Y66": [11.08, 0.15, 4.14], "Y69": [5.69, 9.48, 4.61], "Y70": [8.98, 1.18, 7.57], "Y74": [2.74, 2.75, 10.01], "Y78": [1.64, 3.45, 4.38], "Y80": [5.98, 1.53, 10.7], "Y83": [9.89, 3.52, 4.46], "Y85": [4.23, 0.76, 4.47], "Y87": [11.43, 0.89, 10.48], "Y89": [5.5, 5.09, 10.39], "Y93": [2.31, 5.77, 8.39], "Y95": [0.15, 10.97, 7.56], "Y96": [5.26, 2.97, 7.66], "Y97": [8.6, 3.71, 10.17], "Y98": [-0.15, 7.96, 5.8], "Y101": [2.26, 0.73, 1.58], "Y102": [7.57, 0.69, 4.63], "Y103": [3.52, 9.19, 7.04], "Y104": [-0.03, 8.0, 9.24], "S105": [2.77, 2.05, 6.53]}}, {"charge": "0", "unpaired_electrons": 0, "lowest_of_the_charges_tried_at_fermi_levels": "above 1.52 eV and below 4.65 eV", "formation_energy_in_r2scan_ev": 2.69, "bonds_of_the_added_S": "Y at 2.67, Y at 2.68, Y at 2.71, Y at 2.89 Å", "unpaired_electrons_tried_in_either_method": [0], "starts": {"HSE06": 1, "r²SCAN": 18}, "largest_force_ev_per_angstrom": 0.022, "relaxed_positions_of_atoms_that_moved_over_0.15_angstrom": {"O3": [5.01, 6.87, 0.04], "O9": [3.92, 4.3, 8.79], "O10": [5.83, 6.76, 9.06], "O14": [9.77, 3.26, 8.21], "O20": [0.02, 4.04, 5.92], "O21": [4.01, 3.73, 11.46], "O22": [0.32, 6.65, 7.47], "O23": [4.55, 1.11, 8.98], "O27": [6.01, 4.56, 6.59], "O28": [10.38, 6.44, 4.45], "O29": [8.36, 6.79, 6.69], "O30": [3.55, 6.94, 6.87], "O31": [1.83, 7.06, 10.07], "O33": [1.22, 3.99, 8.99], "O34": [1.34, 1.02, 9.04], "O37": [7.75, 11.32, 6.5], "O45": [10.47, 9.04, 7.38], "O47": [8.83, 2.12, 5.56], "O48": [0.5, 10.15, 5.34], "O49": [4.6, 11.04, 6.1], "O51": [10.32, 5.39, 1.2], "O52": [5.92, 11.53, 3.52], "O54": [11.01, 0.82, 6.37], "O55": [3.62, 8.88, 4.78], "O57": [1.75, 9.69, 8.36], "O58": [6.53, 3.31, 9.33], "O59": [-1.62, 6.33, 9.58], "O60": [0.61, 11.2, 2.68], "O61": [4.07, 0.62, 0.17], "O62": [9.02, 11.62, 3.2], "Y63": [10.02, 5.44, 7.55], "Y64": [0.37, 2.66, 7.56], "Y66": [11.08, 0.17, 4.16], "Y69": [5.71, 9.49, 4.62], "Y70": [9.01, 1.18, 7.58], "Y74": [2.69, 2.76, 10.03], "Y80": [5.96, 1.51, 10.69], "Y83": [9.9, 3.53, 4.47], "Y87": [11.42, 0.87, 10.52], "Y89": [5.48, 5.06, 10.37], "Y93": [2.3, 5.77, 8.38], "Y95": [0.16, 10.97, 7.59], "Y96": [5.13, 2.93, 7.61], "Y97": [8.56, 3.65, 10.15], "Y98": [-0.16, 7.96, 5.8], "Y101": [2.26, 0.74, 1.59], "Y102": [7.56, 0.69, 4.65], "Y103": [3.54, 9.19, 7.04], "Y104": [-0.04, 7.99, 9.25], "S105": [2.69, 1.96, 6.4]}}, {"charge": "−1", "unpaired_electrons": 1, "carriers": "some trapped elsewhere in the film", "lowest_of_the_charges_tried_at_fermi_levels": "above 4.65 eV", "formation_energy_in_r2scan_ev": 6.51, "correction_included_in_hse06_ev": 0.03, "bonds_of_the_added_S": "Y at 2.66, Y at 2.67, Y at 2.72, Y at 2.89 Å", "atoms_with_most_spin": [{"atom": "Y102", "spin": 0.23, "from_the_added_atom_angstrom": 5.3, "bonds": "O at 2.13, O at 2.13, O at 2.24, O at 2.28, O at 2.31 Å"}, {"atom": "Y73", "spin": 0.13, "from_the_added_atom_angstrom": 7.5, "bonds": "O at 2.19, O at 2.22, O at 2.23, O at 2.32, O at 2.36, O at 2.43 Å"}, {"atom": "Y94", "spin": 0.12, "from_the_added_atom_angstrom": 4.3, "bonds": "O at 2.11, O at 2.23, O at 2.27, O at 2.30, O at 2.30, O at 2.84 Å"}], "other_minima": [{"uncorrected_energy_over_this_in_hse06_ev": 0.28, "unpaired_electrons": 1}, {"uncorrected_energy_over_this_in_hse06_ev": 0.41, "unpaired_electrons": 1}], "unpaired_electrons_tried_in_either_method": [1], "starts": {"HSE06": 3, "r²SCAN": 21}, "largest_force_ev_per_angstrom": 0.022, "relaxed_positions_of_atoms_that_moved_over_0.15_angstrom": {"O2": [5.77, 6.84, 4.47], "O3": [5.0, 6.88, 0.01], "O4": [5.79, 1.96, 5.47], "O6": [5.99, 8.82, 6.7], "O9": [3.93, 4.32, 8.79], "O10": [5.86, 6.77, 9.04], "O11": [9.53, 3.08, 2.31], "O14": [9.76, 3.27, 8.16], "O20": [0.0, 4.05, 5.92], "O21": [4.06, 3.71, 11.45], "O22": [0.33, 6.63, 7.46], "O23": [4.51, 1.16, 9.02], "O27": [6.0, 4.55, 6.52], "O28": [10.39, 6.46, 4.44], "O29": [8.35, 6.79, 6.66], "O30": [3.56, 6.91, 6.86], "O31": [1.83, 7.05, 10.07], "O33": [1.23, 3.97, 8.99], "O34": [1.32, 0.99, 9.03], "O36": [11.66, 2.15, 3.49], "O42": [7.52, 2.74, 0.32], "O45": [10.48, 9.02, 7.39], "O47": [8.88, 2.09, 5.52], "O48": [0.51, 10.14, 5.36], "O49": [4.51, 11.0, 6.16], "O51": [10.48, 5.51, 1.05], "O52": [5.88, 11.42, 3.63], "O54": [11.02, 0.79, 6.4], "O55": [3.61, 8.87, 4.79], "O57": [1.75, 9.68, 8.38], "O58": [6.56, 3.35, 9.29], "O59": [-1.66, 6.29, 9.54], "O60": [0.61, 11.19, 2.7], "O61": [4.07, 0.62, 0.19], "O62": [9.03, 11.59, 3.19], "Y63": [10.01, 5.43, 7.48], "Y64": [0.35, 2.65, 7.55], "Y66": [11.08, 0.16, 4.19], "Y69": [5.71, 9.41, 4.62], "Y70": [8.99, 1.16, 7.55], "Y73": [8.78, 1.23, 1.3], "Y74": [2.73, 2.73, 10.0], "Y77": [11.41, 3.53, 1.26], "Y80": [5.97, 1.54, 10.7], "Y83": [9.91, 3.51, 4.42], "Y85": [4.2, 0.73, 4.56], "Y87": [11.42, 0.88, 10.52], "Y89": [5.49, 5.07, 10.35], "Y93": [2.3, 5.76, 8.37], "Y94": [5.9, 4.01, 4.48], "Y95": [0.16, 10.96, 7.63], "Y96": [5.15, 2.93, 7.59], "Y97": [8.59, 3.71, 10.11], "Y98": [-0.14, 7.97, 5.8], "Y101": [2.26, 0.74, 1.61], "Y102": [7.53, 0.73, 4.58], "Y103": [3.53, 9.18, 7.06], "Y104": [-0.07, 7.95, 9.26], "S105": [2.68, 2.0, 6.42]}}]}